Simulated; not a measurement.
{"step": "Si2Cl6* → SiCl2SiCl3* + Cl*", "face": "C54-TiSi₂(131)", "about": "Part of a network of reactions for the thermal atomic layer deposition of TiSi2 on itself. The slab was cut from the crystal at rev-vdW-DF2's lattice (a = 4.805, b = 8.267, c = 8.541 Å), and is 7.5 Å thick, with its lowest 50% of atoms held and Si and Ti outermost. In rev-vdW-DF2 its surface energy is 10% above that of the lowest face that was tried, (111), at chemical potentials midway between those of the film's equilibria with its two neighbouring solids. In rev-vdW-DF2's tests of this slab with Cl, CO and an adatom, a finer k-mesh than the energies' moved an energy of adsorption by up to 0.01 eV (0.8%), a wider cell (where the site was the same) by 0.008 eV (0.5%), and more held layers by 0.01 eV (0.7%), where the percentages are of those energies' mean size. By rev-vdW-DF2's static energies this ending would take up more Si even at the film's Si-poor limit, so a lone fragment here binds to a face that would probably be partly covered. The film is taken to be this form of the crystal, though it may grow in another, or be amorphous.", "method": "Plane-wave PAW DFT in our DFT code. rev-vdW-DF2 made the structures and vibrations, from starts that learned potentials proposed, and r²SCAN+rVV10, optB88-vdW and RPBE are single points on those structures. optB88-vdW is close kin to rev-vdW-DF2, so their agreement shows little, and RPBE has no dispersion, so it binds large fragments too weakly. A star marks what is adsorbed. Each fragment is alone in its cell on a clean face, where a film that grows is crowded and rough. Energies are electronic, with no zero-point energy unless they say so. The slab is Ti24Si48, with its lowest 36 atoms held, in a cell of 1.11 nm² by 27.5 Å, with a dipole correction. Its k-mesh is 2×2 shifted for structures and 3×3 shifted for energies, which are extrapolated from a Gaussian smearing of 0.2 eV. Each energy had a search for lower electronic states. rev-vdW-DF2's also tested for a magnet, and the other methods have spin only where it found one. Wavenumbers are with the slab held still, so by the reduced mass the stretch of a bond to one of its atoms is too low, by up to about half where that atom is much the lighter. Reactants and products are each at their lowest found, and apart, from runs that aren't among those timed here. For a metal complex that any cycle doses, a whole silane, H2, O2, O3 and N2O, that is only among the forms in which it lands from the gas. Free molecules and solids were relaxed in rev-vdW-DF2 too, in cells and meshes of their own, and each method has one cutoff for them and the slab. Atoms count as bonded within 1.22 times the sum of their covalent radii plus 0.1 Å, and hollows of different stacking aren't told apart.", "search": "The learned potential PET-MAD began 18 scans and 40 guesses with the bonds half made, and refined the lowest, which it also tried at 24 other places. Another learned potential climbed from 32 copies of the lowest tops. DFT tried 4 of the lowest paths, and a lower one may exist. Moves between sites and conformers are taken to be faster than the step. One calculator jumped between all these structures, which is the likely cause of any warning on its trajectory's energy.", "known_errors": ["Against 15 barriers of small molecules on Ru, Rh, Ir and NiAl, derived from measurements (three are those of functionals that match molecular beams, one of them RPBE), the mean absolute error was 0.41 eV (46% of the mean size) in rev-vdW-DF2, 0.50 (55%) in r²SCAN+rVV10, 0.35 (39%) in optB88-vdW and 0.16 (18%) in RPBE. On average rev-vdW-DF2 put the 7 from the gas 0.56 eV (77%) too low, the 5 splittings on the surface 0.29 eV (31%) too low and the 3 recombinations 0.28 eV (22%) too high. In rev-vdW-DF2, 29 differences between them of over 0.2 eV (0.87 on average) were 58% off, and 86% had the right sign. So rev-vdW-DF2 missed our pass mark (0.2 eV and 25%, with differences under 50% off and 85% right in sign). RPBE met it. Trends between faces are barely tested. No measured case had a halogen, a precursor or a large ligand, or was on Mo or a silicide.", "A random 162 steps were searched again on PET-MAD alone, about three times as hard and from another seed. In rev-vdW-DF2 its top was over 0.1 eV lower (about 14% of a typical barrier) in 24, and that much higher in 11. Only 10 of the lower ones were converged saddles that lead to the products, and those were at most 0.5 eV lower.", "As a test of the program alone, VASP made r²SCAN+rVV10 single points on the same structures for 1099 steps of smaller fragments without spin. Its barriers differed from our DFT code's by a mean 0.004 eV (0.6% of their mean size), and by at most 0.03."], "outcome": "The top is a saddle that was converged on DFT's forces, with a negative curvature along its mode. DFT relaxations from its two sides gave the structures before and after it. Those could stop at 0.05 eV/Å, so either may be a shelf and no true minimum. The saddle's mode hardly changes the reacting Si–Cl distance, so it's mainly another motion, such as a turn, a slide or an approach to the slab.", "top_above_the_reactants_eV": {"rev-vdW-DF2": 0.12, "r²SCAN+rVV10": 0.19, "optB88-vdW": 0.12, "RPBE": 0.27, "range": "0.15 eV, 86% of their mean size (0.07 eV without RPBE)"}, "top_above_the_free_molecule_eV": {"rev-vdW-DF2": -1.04, "r²SCAN+rVV10": -1.02, "optB88-vdW": -1.18, "RPBE": 0.49, "range": "1.67 eV, 179% of their mean size (0.16 eV without RPBE)", "signs": "differ, but only by RPBE's"}, "reaction_energy_eV": {"rev-vdW-DF2": -2.63, "r²SCAN+rVV10": -2.55, "optB88-vdW": -2.6, "RPBE": -2.32, "range": "0.31 eV, 12% of their mean size (0.08 eV without RPBE)", "signs": "agree"}, "rates": {"about": "By transition-state theory, at kT/h over the highest in free energy of the top and the two sides, with no tunnelling, diffusion or count of equivalent paths. Where two fragments meet, a constant is per site, and is to be multiplied by both coverages. The adsorbate's atoms vibrate harmonically on a rigid slab, with imaginary modes and those under 50 cm⁻¹ raised to that, which understates the entropy of what is loosely bound.", "°C": [200, 300, 400], "forward": {"rev-vdW-DF2_zero_point_change_to_the_top_eV": -0.02, "rev-vdW-DF2_prefactor_over_the_top_at_300_°C_per_s": "2.0e+12", "log10_rate_constant_per_s": {"rev-vdW-DF2": [11.2, 11.4, 11.6], "r²SCAN+rVV10": [10.5, 10.8, 11.0], "optB88-vdW": [11.2, 11.4, 11.6], "RPBE": [9.6, 10.1, 10.4], "range": [1.6, 1.3, 1.2], "range_without_RPBE": [0.7, 0.6, 0.6]}}, "backward": {"rev-vdW-DF2_zero_point_change_to_the_top_eV": 0.02, "rev-vdW-DF2_prefactor_over_the_top_at_300_°C_per_s": "1.2e+12", "log10_rate_constant_per_s": {"rev-vdW-DF2": [-17.3, -12.2, -8.6], "r²SCAN+rVV10": [-17.2, -12.1, -8.5], "optB88-vdW": [-17.0, -11.9, -8.4], "RPBE": [-15.6, -10.8, -7.4], "range": [1.7, 1.4, 1.2], "range_without_RPBE": [0.3, 0.3, 0.2]}}, "from_the_gas": {"about": "Of an ideal gas that is trapped at every collision, and then either leaves or takes this step, on 15 sites a nm².", "collisions_per_site_and_s_at_10_Pa": [4900.0, 4500.0, 4100.0], "log10_chance_per_collision": {"rev-vdW-DF2": [0.0, 0.0, 0.0], "r²SCAN+rVV10": [0.0, 0.0, 0.0], "optB88-vdW": [0.0, 0.0, 0.0], "RPBE": [-10.5, -9.4, -8.6], "range": [10.5, 9.4, 8.6], "range_without_RPBE": [0.0, 0.0, 0.0]}}}, "in_rev-vdW-DF2": {"apart": {"Si2Cl6*": "Cl to 1 Ti (×2)", "Cl*": "Cl to 1 Ti", "SiCl2SiCl3*": "Si to 2 Ti; Cl to 1 Ti (×2)"}, "along_the_path": {"before": {"eV_against_the_top_on_the_structures_mesh": -0.09, "parting_Si5–Cl7_Å": 2.04, "bonded": "Cl to 1 Ti (×2)"}, "top": {"eV_against_the_top_on_the_structures_mesh": 0.0, "parting_Si5–Cl7_Å": 2.07, "bonded": "Cl to 1 Ti (×2)"}, "after": {"eV_against_the_top_on_the_structures_mesh": -1.36, "parting_Si5–Cl7_Å": 3.23, "bonded": "Cl to 1 Ti (×2); Si to 1 Si; Cl to 1 Si and 1 Ti"}}, "at_the_top": {"bonds_to_the_slab_Å": {"Cl1–Ti(s)": [2.61], "Cl6–Ti(s)": [2.5]}, "own_bonds_Å": {"Cl1–Si2": 2.14, "Si2–Cl3": 2.04, "Si2–Cl4": 2.05, "Si2–Si5": 2.4, "Si5–Cl6": 2.17, "Si5–Cl7": 2.07, "Si5–Cl8": 2.09}, "bader_charge_e": -0.36, "bader_charges_e": {"Cl1": -0.74, "Si2": 2.03, "Cl3": -0.74, "Cl4": -0.7, "Si5": 1.96, "Cl6": -0.73, "Cl7": -0.73, "Cl8": -0.71}, "work_function_eV": {"clean": 4.38, "with_it": 4.48}, "d_band_centre_of_the_bonded_atoms_when_clean_eV": 0.95, "largest_move_of_a_slab_atom_Å": 0.12, "wavenumbers_cm-1": "59i 25 34 39 54 58 72 77 84 104 117 128 155 166 200 208 238 267 370 449 452 511 550 566", "structure_Å": "Cl1 0.00 0.00 2.49; Si2 -0.48 1.84 3.48; Cl3 -2.28 2.56 2.83; Cl4 -0.71 1.20 5.41; Si5 1.27 3.46 3.25; Cl6 3.14 2.69 2.48; Cl7 0.89 5.47 2.97; Cl8 1.89 3.48 5.25; Ti(s) -0.52 -0.58 0.01; Ti(s) 3.13 2.63 -0.02"}}, "notes": ["Si2Cl6* is taken as it lands from the gas, with no full bond from its Si to the slab. A form with one may be much lower, and may be the one in which it lands on another face.", "In RPBE the reactant lies above the free molecule at this structure, so that method's rates here mean little."], "run_times": ["a search for a fragment's poses with the learned potential PET-MAD (80 atoms): 562 s on 16 vCPUs (AMD EPYC).", "a search for a step's saddles with the learned potential PET-MAD (80 atoms): 2,420 s on 16 vCPUs (AMD EPYC).", "rev-vdW-DF2 search for a saddle and its ends in our DFT code, with the learned potential PET-MAD choosing the steps, 2 runs (80 atoms): 700 to 761 s each on 16 vCPUs (Intel Xeon).", "rev-vdW-DF2 relaxation of a slab in our DFT code (72 atoms): 31 s on 16 vCPUs (AMD EPYC).", "rev-vdW-DF2 single point on a slab in our DFT code, with a search for lower electronic states, 3 runs (72 to 80 atoms): 82 to 1,055 s each on 16 vCPUs (Intel Xeon).", "r²SCAN+rVV10 single point on a slab in our DFT code, with a search for lower electronic states, 2 runs (72 to 80 atoms): 113 to 293 s each on 16 vCPUs (AMD EPYC, Intel Xeon).", "optB88-vdW single point on a slab in our DFT code, with a search for lower electronic states, 2 runs (72 to 80 atoms): 39 to 64 s each on 16 vCPUs (AMD EPYC, Intel Xeon).", "RPBE single point on a slab in our DFT code, with a search for lower electronic states, 2 runs (72 to 80 atoms): 40 to 85 s each on 16 vCPUs (AMD EPYC, Intel Xeon).", "searches for saddles and their ends with a learned potential, and not DFT (80 atoms): 21 s on one shared H100.", "rev-vdW-DF2 force constants of an adsorbate by finite differences in our DFT code, 2 runs (80 atoms): 433 to 795 s each on 16 vCPUs (Intel Xeon)."]}